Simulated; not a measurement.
{"formula": "Pt5In2S6", "space_group": "P2_1/c", "property": "band gap", "method": {"name": "HSE06, without phonons or spin–orbit coupling, but for the values that name the coupling", "program": "dft", "known_error": "In our tests on nine compounds of Pd, Pt or Ir without moments, none an oxide, fluoride or chloride, HSE06 missed the measured gap by 0.3 eV on average, either way."}, "notes": ["HSE06's band edges were sought on its k-mesh, at points where the ground state's bands lie at or near their edges, and where its own levels pointed to a narrower gap. So a place that symmetry doesn't fix is usually taken from those bands, and is only rough.", "The change that spin–orbit coupling makes to the gap is from HSE06 made self-consistent with it.", "Coordinates of k are in the reciprocal axes of the conventional cell."], "values": {"band_gap_eV": 0.59, "gap_type": "indirect", "valence_top_at": "zone-boundary point k = (0.5, 0, 0)", "conduction_bottom_at": "near k = (0.4, 0, −0.61)", "least_direct_gap_eV": 0.77, "least_direct_gap_at": "near k = (0.45, 0, −0.77)", "band_gap_with_spin_orbit_eV": 0.54, "least_direct_gap_with_spin_orbit_eV": 0.74}, "structure": {"cell": {"a": 6.904, "b": 6.987, "c": 12.383, "beta": 115.91}, "sites": [["Pt", "2a", 0, 0, 0], ["Pt", "4e", -0.0012, 0.0852, 0.2676], ["Pt", "4e", 0.5005, 0.1759, 0.7416], ["In", "4e", 0.3211, 0.6791, 0.9402], ["S", "4e", 0.1642, 0.1466, 0.8881], ["S", "4e", 0.2552, 0.0766, 0.1896], ["S", "4e", 0.2556, 0.5733, 0.1578]], "relaxed_in": "r²SCAN", "starting_structure": "a guess, made by putting other elements into another crystal's structure, and relaxing or resizing it with learned potentials"}, "ground_state": {"method": "r²SCAN", "program": "dft", "energy_above_hull_meV_per_atom": 93, "band_gap_eV": 0.3, "band_gap_with_spin_orbit_eV": 0.27, "magnetic_order": "none"}, "notes_on_the_results": {"notes": ["At their nearest, the two edges' k-points lie 0.20 Å⁻¹ apart."]}, "run_times": {"this_property": ["HSE06 single point with band energies, 3 runs (26 atoms, 36 k-points): from 53 s (bands at 10 k-points) to 2.7 min (bands at 9 k-points) on 32 vCPUs (Intel Xeon), summing to 5.0 min.", "HSE06 single point with band energies (26 atoms, 8 k-points, bands at 3 k-points): 48 s on 16 vCPUs (Intel Xeon).", "HSE06 single point (26 atoms, 36 k-points): 1.8 min on 32 vCPUs (Intel Xeon).", "HSE06+SOC single point with band energies (26 atoms, 8 k-points, bands at 3 k-points): 2.9 min on 32 vCPUs (Intel Xeon).", "Together these used 5.4 vCPU-hours."]}}